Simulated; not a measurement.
{"formula": "Ba3P6O6N8", "space_group": "P-3", "property": "point defect", "of": {"defect": "interstitial O"}, "method": {"name": "DD-RSH-CAM supercell at one k-point, with the atoms held where r²SCAN left them after a search in PBEsol, and corrected for its size", "program": "VASP 6.6.1, with our DFT code for the band gap and the permittivities, and pydefect 0.10.1 for the correction"}, "notes": ["Charges from +2 to −2 were calculated, in a supercell of 69 atoms whose images lie 9.8 Å apart. There, at one mean-value k-point, away from Γ, VASP relaxed 18 defect structures with PBEsol, and then, with r²SCAN, the best at each charge that the defect held. A relaxation stops, often at its first step in the second functional, once it is predicted to gain under 4 meV more in the first or 8 meV in the second, and that gain is counted. One that runs out of steps may have up to 50 meV left. The size correction (after Kumagai and Oba) uses a static permittivity of 9.9 to 11.0 by axis.", "Each charge's spin was chosen at a k-point that splits degenerate levels, and in PBEsol unless another came close there, so a higher one may be the true one. Only its likeliest places were calculated, so a lower one may have been missed. Only the nearest neighbours are listed, so longer bonds may be left out.", "The remaining notes are on the crystal's structure and ground state.", "The gap in r²SCAN is typically 20 to 30% too narrow, by our tests."], "caution": "Some of these results are doubtful; see the notes after them.", "structure": {"cell": {"a": 7.419, "c": 6.333}, "sites": [["Ba", "1a", 0, 0, 0], ["Ba", "2d", "1/3", "2/3", 0.1146], ["P", "6g", 0.1763, 0.4002, 0.6027], ["O", "6g", 0.0772, 0.3679, 0.8211], ["N", "2d", "1/3", "2/3", 0.5724], ["N", "6g", 0.0229, 0.3283, 0.4019]], "relaxed_in": "r²SCAN", "starting_structure": "a measured one from the Crystallography Open Database"}, "values": {"host_band_gap_eV": 7.43, "stable_charges": [2, 1, -2], "transition_levels": [{"charges": "+2/+1", "above_valence_band_eV": 0.04, "below_conduction_band_eV": 7.4}, {"charges": "+1/-2", "above_valence_band_eV": 2.39, "below_conduction_band_eV": 5.05}]}, "ground_state": {"method": "r²SCAN", "program": "our DFT code", "energy_above_hull_meV_per_atom": 0, "magnetic_order": "none"}, "notes_on_the_results": {"notes": ["VASP then ran DD-RSH-CAM on six of the defect's structures and on the perfect cell, with the atoms held. Those are the states that were stable in r²SCAN or might become so, and the hybrid hasn't tested any other charge. The valence-band top is the perfect cell's highest level, moved by r²SCAN's step from its k-point to the true top, and the gap of 7.4 eV is DD-RSH-CAM's by our DFT code. DD-RSH-CAM's share of exact exchange falls from 100% at short range to 28% at long range, which is the inverse of the crystal's electronic permittivity, and is half way between at 0.3 Å.", "As the Fermi level rises through the gap, the defect's charge goes from +2 to +1, then −2. (+2/+1) lies 0.04 eV above the valence-band top and 7.40 eV below the conduction-band bottom. (+1/−2) lies 2.39 eV above the valence-band top and 5.05 eV below the conduction-band bottom. It takes more than one electron at once (negative U), and there the charge 0 lies 1.05 eV higher and −1 lies 0.23 eV higher.", "Counting from the valence-band top, the study from r²SCAN's energies, in HSE06's gap of 6.0 eV, has (+1/−1) unsettled at 1.27 eV; (−1/−2) at 1.79 eV. That puts (−1/−2) 4.23 eV below HSE06's conduction-band bottom. That study's energy at a charge of −1 isn't plain r²SCAN's, whose self-interaction tends to spread a carrier. The trapped hole's energy is taken from its orbital, as calculated in the same structure without that carrier.", "At a charge of −2, it has 1 P at 1.52 Å, and one P atom has moved 1.0 Å towards it. At a charge of +1, with one unpaired electron and 90% of the atoms' spin on one O and one N, it has 1 N at 1.31 Å. At a charge of +2, it has 1 N at 1.24 Å, and one P atom has moved 0.7 Å away from it.", "At a charge of +2, DD-RSH-CAM leaves a force of 4.0 eV/Å, net of any in the perfect cell, on an atom, so that state might gain up to some tenths of an eV by relaxing. With self-interaction taken out, the study in r²SCAN traps a hole 1.79 eV from the valence-band top, at a charge of −1. Methods can differ by half an eV or more on such a carrier, even on one structure.", "That near the valence-band top, and at so high a charge, (+2/+1) may not lie in the gap at all, given the error of the correction for the cell's size.", "In the study in r²SCAN, the last hole at a charge of +2 is bound hardly more deeply, if at all, than one that traps itself in the perfect crystal, which gains 0.23 eV with its self-interaction avoided. So it may belong or pass to the host, and that charge may not be stable. In our tests on nine oxides of Zn, Cd or main-group metals, DD-RSH-CAM's gap was always wider than the measured one, by 0.7 eV on average. So this gap may be too wide, and levels may lie nearer one edge or both than is given."], "on_the_method": {"known_error": "This sort of defect wasn't checked systematically, but donors' levels deeper than 0.1 eV were 0.4 eV from measured ones on average, and anion vacancies' 0.2 eV."}}, "run_times": {"this_property": ["Our DFT code, r²SCAN DFPT permittivity and Born charges with their ground state (23 atoms, 36 k-points, further k-points of its own for the field's response): 14 s on 16 vCPUs (AMD EPYC).", "Our DFT code, RPA@r²SCAN dielectric matrix at one q-point with its ground state (23 atoms, 3 k-points, 1,259 empty bands, 150 eV screening cutoff): 34 s on 16 vCPUs (AMD EPYC).", "Our DFT code, DD-RSH-CAM single point (23 atoms, 18 k-points): 44 s on 16 vCPUs (AMD EPYC).", "Our DFT code, DD-RSH-CAM's screened stand-in single point with band energies (23 atoms, 18 k-points, bands at 2 k-points): 79 s on 16 vCPUs (AMD EPYC).", "Our DFT code, r²SCAN single point (23 atoms, 36 k-points): 11 s on 4 vCPUs (AMD EPYC).", "Our DFT code, HSE06 single point with band energies (23 atoms, 18 k-points, bands at 2 k-points): 61 s on 16 vCPUs (AMD EPYC).", "Our DFT code, r²SCAN single point with band energies (23 atoms, 80 k-points, bands at 4 k-points): 15 s on 4 vCPUs (AMD EPYC).", "Our DFT code, r²SCAN DFPT Γ-point phonons, permittivity and Born charges with their ground state (23 atoms, 36 k-points, further k-points of its own for the field's response): 33 s on 16 vCPUs (AMD EPYC).", "pydefect, finite-size charge corrections, 29 runs: 2 to 4 s each on 4 vCPUs (AMD EPYC), summing to 83 s.", "Its runs, timed or not, include those on the perfect crystal, and the semilocal search for the defect's structures."]}}